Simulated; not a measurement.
{"guest": "Pt", "face": "Ir(211)", "about": "Pt in place of Ir, from the face inwards. That bears on whether it gathers at the face of a growing film of Ir, or is buried in it. The face was cut from the crystal with a = 3.86 Å. It has (111) terraces three atoms wide, between (100) steps.", "method": "Plane-wave PAW DFT in VASP 6.6.1, with its usual datasets at 450 eV. rev-vdW-DF2 made the structures, from the proposals of the learned potential PET-MAD. RPBE, BEEF-vdW and r²SCAN+rVV10 are single points on those, with all lengths scaled to each one's own lattice. The face is an ideal one, in a small cell with no other defect, and energies are electronic unless they say otherwise. The slab is Ir56, 10.1 Å thick with its lowest 16 atoms held, in a cell of 0.73 nm² by 23.7 Å. Its k-mesh is 3×3 for structures and 4×4 shifted for energies, which are extrapolated from a Gaussian smearing of 0.2 eV, and have a dipole correction. The slab's runs have no spin, and each state was tested for a magnet from one start in rev-vdW-DF2. Against rev-vdW-DF2's, lengths are +0.7% in RPBE, +0.6% in BEEF-vdW, -0.4% in r²SCAN+rVV10. The guest is counted from solid Pt, and the atom that it replaces from solid Ir.", "search": "One Ir atom was replaced in each of 4 of its planes. At each site, PET-MAD relaxed 32 starts up to 1.5 Å off the site, and DFT the lowest one or two that stayed within 2.4 Å of it and left the other atoms on theirs. Any structure in which whole planes of the film had slid was set aside, even if lower, since these values are for the unfaulted film. The guest may be lower between the atoms, on top of the face, or where a neighbour has filled the site, none of which is sought here, and nor is any barrier.", "known_errors": ["Our check against measurements, mostly quoted ones, had only lone atoms in pure metals, with no halogen and only two on a lattice site. It added the interstitials' zero-point energies. For the deepest H's energy against the enthalpy of solution in the bulk, in 14 cases (H), rev-vdW-DF2 was off by a mean 0.11 eV (24% of their mean size), and by 21% in the changes between them, which met our mark. The first figure is 42% in RPBE, 52% in BEEF-vdW and 23% in r²SCAN+rVV10. For the face's state against the deepest, beside the enthalpy of segregation, in 15 cases (C, S, Si and H), rev-vdW-DF2 was off by a mean 0.29 eV (23% of their mean size), and by 56% in the changes between them, which missed our mark. The first figure is 25% in RPBE, 25% in BEEF-vdW and 30% in r²SCAN+rVV10. Those on a lattice site were off by 0.70 eV (50%) and 0.75 eV (79%), against measurements that we had marked beforehand as weak.", "In random samples, the differences between a case's states and tops moved by a mean 0.01 eV (1% of their mean size) and at most 0.10 eV, in 174 cases, with two more k-points each way in rev-vdW-DF2. Lone atoms' formation energies then moved by a mean 0.01 eV (1% of their mean size) and at most 0.14 eV, in 171 cases. The Bader charges' grid wasn't tested.", "Our DFT code, a second code with its own datasets, differed on the energies between states and tops by a mean 0.02 eV (1% of their mean size) and at most 0.14 eV, in 122 cases, and in r²SCAN+rVV10 by a mean 0.02 eV (1% of their mean size) and at most 0.15 eV, in 122 cases. It didn't repeat the formation energies.", "On lattice sites, a larger slab moved those differences in rev-vdW-DF2 by a mean 0.11 eV (13% of their mean size) and at most 0.53 eV, in 18 cases, and the formation energies by a mean 0.09 eV (5% of their mean size) and at most 0.59 eV, in 20 cases.", "Between the atoms, a larger slab moved those differences in rev-vdW-DF2 by a mean 0.08 eV (4% of their mean size) and at most 0.37 eV, in 9 cases, and the formation energies by a mean 0.05 eV (4% of their mean size) and at most 0.20 eV, in 9 cases.", "With three times the starts, on the same potential, 1 of 119 states and 1 of 15 tops were new or over 0.05 eV lower."], "sites": [{"site_under_the_outermost_atoms_Å": 0.0, "the_guest_lies": "in the site", "formation_energy_eV": {"rev-vdW-DF2": -0.6, "RPBE": -0.6, "BEEF-vdW": -0.59, "r²SCAN+rVV10": -0.62, "range": "0.03 eV, 5% of their mean size", "signs": "agree"}, "energy_over_that_at_4.6_Å_eV": {"rev-vdW-DF2": -0.85, "RPBE": -0.87, "BEEF-vdW": -0.88, "r²SCAN+rVV10": -0.88, "range": "0.03 eV, 3% of their mean size", "signs": "agree"}, "in_rev-vdW-DF2": {"move_off_the_site_Å": 0.07, "height_over_the_clean_face's_outermost_atoms_Å": 0.07, "nearest_neighbours_Å": {"Ir": [2.69, 2.7, 2.71, 2.71, 2.74, 2.76, 2.76]}, "bader_charge_e": -0.2, "largest_move_of_a_film_atom_Å": 0.03, "it_and_its_neighbours_Å": "Pt 0.00 0.00 0.07; Ir 0.93 1.01 -2.25; Ir -0.80 -1.11 -2.25; Ir -0.82 2.46 -0.72; Ir -2.57 0.32 -0.72; Ir 1.79 -1.47 -1.40; Ir -1.76 -2.12 0.00; Ir 1.73 2.15 0.00"}}, {"site_under_the_outermost_atoms_Å": 0.7, "the_guest_lies": "in the site", "formation_energy_eV": {"rev-vdW-DF2": -0.2, "RPBE": -0.19, "BEEF-vdW": -0.19, "r²SCAN+rVV10": -0.19, "range": "0.01 eV, 5% of their mean size", "signs": "agree"}, "energy_over_that_at_4.6_Å_eV": {"rev-vdW-DF2": -0.46, "RPBE": -0.46, "BEEF-vdW": -0.47, "r²SCAN+rVV10": -0.46, "range": "0.01 eV, 2% of their mean size", "signs": "agree"}, "in_rev-vdW-DF2": {"move_off_the_site_Å": 0.12, "height_over_the_clean_face's_outermost_atoms_Å": -0.6, "nearest_neighbours_Å": {"Ir": [2.67, 2.67, 2.7, 2.7, 2.75, 2.75, 2.79, 2.79, 2.84]}, "bader_charge_e": -0.15, "largest_move_of_a_film_atom_Å": 0.04, "it_and_its_neighbours_Å": "Pt 0.00 0.00 -0.60; Ir 0.85 -2.46 0.00; Ir 2.58 -0.34 0.00; Ir -2.57 0.31 -1.40; Ir -0.82 2.45 -1.40; Ir -1.70 -2.16 -0.71; Ir 1.77 2.10 -0.71; Ir 0.89 1.03 -3.03; Ir -0.83 -1.08 -3.03; Ir 1.79 -1.46 -2.26"}}, {"site_under_the_outermost_atoms_Å": 2.2, "the_guest_lies": "in the site", "formation_energy_eV": {"rev-vdW-DF2": 0.19, "RPBE": 0.21, "BEEF-vdW": 0.22, "r²SCAN+rVV10": 0.21, "range": "0.03 eV, 14% of their mean size", "signs": "agree"}, "energy_over_that_at_4.6_Å_eV": {"rev-vdW-DF2": -0.07, "RPBE": -0.06, "BEEF-vdW": -0.07, "r²SCAN+rVV10": -0.06, "range": "0.01 eV, of values near zero", "signs": "agree"}, "in_rev-vdW-DF2": {"move_off_the_site_Å": 0.03, "height_over_the_clean_face's_outermost_atoms_Å": -2.28, "nearest_neighbours_Å": {"Ir": [2.67, 2.67, 2.68, 2.71, 2.71, 2.75, 2.75, 2.75, 2.77, 2.77, 2.77, 2.77]}, "bader_charge_e": -0.1, "largest_move_of_a_film_atom_Å": 0.03, "it_and_its_neighbours_Å": "Pt 0.00 0.00 -2.28; Ir -0.96 -1.01 0.01; Ir 0.79 1.14 0.01; Ir 1.72 -1.40 -3.79; Ir 0.85 1.09 -4.61; Ir -0.90 -1.05 -4.61; Ir -1.75 -2.12 -2.24; Ir 1.73 2.14 -2.24; Ir -1.75 1.43 -0.70; Ir 2.59 -0.33 -1.34; Ir 0.84 -2.47 -1.34; Ir -0.91 2.51 -3.03; Ir -2.64 0.39 -3.03"}}, {"site_under_the_outermost_atoms_Å": 4.6, "the_guest_lies": "in the site", "formation_energy_eV": {"rev-vdW-DF2": 0.26, "RPBE": 0.27, "BEEF-vdW": 0.29, "r²SCAN+rVV10": 0.27, "range": "0.03 eV, 11% of their mean size", "signs": "agree"}, "in_rev-vdW-DF2": {"move_off_the_site_Å": 0.01, "height_over_the_clean_face's_outermost_atoms_Å": -4.59, "nearest_neighbours_Å": {"Ir": [2.73, 2.73, 2.73, 2.74, 2.74, 2.75, 2.75, 2.75, 2.75, 2.75, 2.75, 2.76]}, "bader_charge_e": -0.15, "largest_move_of_a_film_atom_Å": 0.02, "it_and_its_neighbours_Å": "Pt 0.00 0.00 -4.59; Ir -0.86 -1.08 -2.23; Ir 0.88 1.05 -2.23; Ir 1.74 -1.42 -6.15; Ir -0.86 -1.07 -6.96; Ir 0.88 1.06 -6.96; Ir -0.87 2.48 -5.37; Ir -2.61 0.36 -5.37; Ir 2.60 -0.35 -3.77; Ir 0.86 -2.48 -3.77; Ir -1.75 -2.13 -4.59; Ir 1.74 2.14 -4.59; Ir -1.76 1.43 -3.02"}}], "run_times": ["rev-vdW-DF2 single points on a crystal at several volumes in VASP, 2 runs (1 atoms): 353 to 359 s each on 16 vCPUs (AMD EPYC, Intel Xeon).", "RPBE single points on a crystal at several volumes in VASP, 2 runs (1 atoms): 21 to 35 s each on 16 vCPUs (AMD EPYC).", "BEEF-vdW single points on a crystal at several volumes in VASP, 2 runs (1 atoms): 226 to 467 s each on 16 vCPUs (AMD EPYC, Intel Xeon).", "r²SCAN+rVV10 single points on a crystal at several volumes in VASP, 2 runs (1 atoms): 80 to 132 s each on 16 vCPUs (AMD EPYC).", "a search with the learned potential PET-MAD, 5 runs (56 atoms): 37 to 110 s each on 16 vCPUs (AMD EPYC).", "rev-vdW-DF2 relaxation of a slab in VASP, with the learned potential PET-MAD choosing the steps, 6 runs (56 atoms): 764 to 1,118 s each on 16 vCPUs (AMD EPYC).", "rev-vdW-DF2 single point on a slab in VASP, with Bader's charges by critic2, 5 runs (56 atoms): 496 to 640 s each on 16 vCPUs (AMD EPYC, Intel Xeon).", "RPBE, BEEF-vdW and r²SCAN+rVV10 single points on a slab in VASP, 5 runs (56 atoms): 1,796 to 2,697 s each on 16 vCPUs (AMD EPYC, Intel Xeon).", "rev-vdW-DF2 test for spin in VASP, 5 runs (56 atoms): 1,859 to 2,246 s each on 16 vCPUs (AMD EPYC, Intel Xeon)."]}